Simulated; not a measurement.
{"formula": "BaYAgSe2S", "space_group": "Cmcm", "property": "relaxed structure and formation energy", "method": {"name": "r²SCAN+rVV10", "program": "dft", "known_error": "On compounds with a large volume per atom in our tests, it missed measured formation enthalpies by 0.06 eV per atom and volumes by 1.7% on average. Its competing phases and elements may have used any of our builds. Put on one zero, their energies agreed within 0.13 meV per atom in nine of ten, but about one magnetic run in fifty ended in another state."}, "notes": ["A learned potential took the relaxation's first steps, and DFT finished it. No distortion of lower symmetry was looked for, except any that an order of spins or orbitals brings, so the crystal may be unstable against one.", "The hull is built from a list of measured and predicted phases of these elements, in the same method. Most of those were relaxed by a learned potential and then loosely by DFT, which in a few left the potential's cell as it was.", "In our tests the cohesive energies of 22 transition metals missed by 0.4 eV per atom on average, and a compound carries its elements' errors in proportion.", "Our list of phases has no other structure of this formula, so none was compared.", "r²SCAN+rVV10 puts Cu's and Ag's filled d levels too high, so such a compound's gap is typically 0.6 to 1.1 eV too narrow, and can close."], "values": {"formation_energy_eV_per_atom": -1.867, "energy_above_hull_meV_per_atom": 0, "cohesive_energy_eV_per_atom": 4.9, "band_gap_eV": 1.66, "gap_is_direct": false, "least_direct_gap_eV": 2.06, "density_g_per_cm3": 5.67, "volume_Å3_per_atom": 25.58, "magnetic_order": "none", "dimensions_of_bonding": 3, "is_polar": false, "nearest_neighbours_Å": {"Ag–S": 2.54, "Ag–Se": 2.6, "Y–S": 2.8, "Ba–S": 3.15}, "neighbours": {"Ag": "2 S at 2.54 Å, 2 Se at 2.60 Å and 4 Y at 3.38 Å [AgS₂Se₂ tetrahedron]", "Ba": "2 S at 3.15 Å and 6 Se (4 at 3.41 and 2 at 3.43 Å)", "Y": "2 S at 2.80 Å, 4 Se at 2.91 Å and 4 Ag at 3.38 Å [YS₂Se₄ octahedron, angles 85 to 95°]", "Se": "1 Ag at 2.60 Å, 2 Y at 2.91 Å and 3 Ba (2 at 3.41 and 1 at 3.43 Å)", "S": "2 Ag at 2.54 Å (112° apart), 2 Y at 2.80 Å and 2 Ba at 3.15 Å"}, "shortest_distances_of_other_pairs_Å": {"Ag–Ba": 3.76}, "lowest_mixture_of_other_formulas": [{"formula": "BaYAgSe3", "space_group": "Cmcm", "share_of_atoms": 0.5, "formation_energy_eV_per_atom": -1.816, "structure_is_from": "the Materials Project"}, {"formula": "BaY2S4", "space_group": "Pnma", "share_of_atoms": 0.292, "formation_energy_eV_per_atom": -2.511, "structure_is_from": "the Materials Project"}, {"formula": "BaAg2Se2", "space_group": "Pnma", "share_of_atoms": 0.208, "formation_energy_eV_per_atom": -1.047, "structure_is_by_analogy": true}], "energy_above_that_mixture_meV_per_atom": -9}, "structure": {"cell": {"a": 4.218, "b": 13.945, "c": 10.44}, "sites": [["Ag", "4c", 0, 0.4714, 0.25], ["Ba", "4c", 0, 0.7413, 0.25], ["Y", "4a", 0, 0, 0], ["Se", "8f", 0, 0.361, 0.0488], ["S", "4c", 0, 0.0733, 0.25]], "relaxed_in": "r²SCAN+rVV10", "before_relaxation": {"source": "a calculated one from the Open Quantum Materials Database", "space_group": "Cmcm", "cell": {"a": 4.251, "b": 14.153, "c": 10.552}, "sites": [["Ag", "4c", 0, 0.4705, 0.25], ["Ba", "4c", 0, 0.7411, 0.25], ["Y", "4a", 0, 0, 0], ["Se", "8f", 0, 0.3615, 0.0482], ["S", "4c", 0, 0.0728, 0.25]]}}, "notes_on_the_results": {"notes": ["Through its 2 Se and 2 S, Ag shares edges with 3 Ba and 4 Y, and corners with 2 Ag (Ag–S–Ag 112°) and 4 Ba. Through its 6 Se and 2 S, Ba shares faces with 2 Ba, edges with 3 Ag, 4 Ba and 6 Y, and corners with 4 Ag and 4 Y. Through its 4 Se and 2 S, Y shares edges with 4 Ag, 6 Ba and 2 Y, and corners with 4 Ba and 2 Y (Y–S–Y 137°).", "The formation energy is relative to fcc Ag, bcc Ba, hcp Y (ferromagnetic in r²SCAN+rVV10, unlike the real metal; the moments lower that metal by about 40 meV per Y atom), trigonal Se and orthorhombic S₈.", "No moments survive from a start with parallel spins.", "The band gap is indirect, from Γ to the zone-boundary point k = (0, 1, 0). The least direct gap lies at the zone-boundary point k = (0, 1, 0). Here k is in the reciprocal axes of the conventional cell."]}, "run_times": {"relaxation_and_ground_state": ["The learned potential PET-MAD, first guess at the structure, which DFT may not use (12 atoms): 18 s on 4 vCPUs (AMD EPYC).", "r²SCAN+rVV10 single point, 2 runs (12 atoms): 18 s (144 k-points) and 34 s (48 k-points, spin-polarised) on 4 vCPUs (AMD EPYC).", "r²SCAN+rVV10 relaxation (12 atoms, 48 k-points, 5 steps): 11 s on 16 vCPUs (AMD EPYC).", "r²SCAN+rVV10 single point with band energies (12 atoms, 48 k-points, bands at 52 k-points): 12 s on 16 vCPUs (AMD EPYC).", "r²SCAN+rVV10 single point with band energies (12 atoms, 48 k-points, bands at 8 k-points): 11 s on 4 vCPUs (AMD EPYC).", "Together these used 12 vCPU-minutes."]}}